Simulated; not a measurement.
{"guest": "Ru", "face": "Co(0001)", "about": "Ru in place of Co, from the face inwards. That bears on whether it gathers at the face of a growing film of Co, or is buried in it.", "method": "Plane-wave PAW DFT in VASP 6.6.1, with its usual datasets at 450 eV. rev-vdW-DF2 made the structures, from the proposals of the learned potential PET-MAD. RPBE, BEEF-vdW and r²SCAN+rVV10 are single points on those, with all lengths scaled to each one's own lattice. The face is an ideal one, in a small cell with no other defect, and energies are electronic unless they say otherwise. The slab is Co54, 10.0 Å thick with its lowest 18 atoms held, in a cell of 0.48 nm² by 23.5 Å. Its k-mesh is 3×3 for structures and 5×5 for energies, which are extrapolated from a Gaussian smearing of 0.2 eV, and have a dipole correction. The slab is a ferromagnet in every run, and rev-vdW-DF2's nonlocal term has its form for spin. Against rev-vdW-DF2's, lengths are +1.7% in RPBE, +1.2% in BEEF-vdW, -0.2% in r²SCAN+rVV10. The guest is counted from solid Ru, and the atom that it replaces from ferromagnetic solid Co.", "search": "One Co atom was replaced in each of 3 of its planes. At each site, PET-MAD relaxed 32 starts up to 1.5 Å off the site, and DFT the lowest one or two that stayed within 2.4 Å of it and left the other atoms on theirs. Any structure in which whole planes of the film had slid was set aside, even if lower, since these values are for the unfaulted film. The guest may be lower between the atoms, on top of the face, or where a neighbour has filled the site, none of which is sought here, and nor is any barrier.", "known_errors": ["Our check against measurements, mostly quoted ones, had only lone atoms in pure metals, with no halogen and only two on a lattice site. It added the interstitials' zero-point energies. For the deepest H's energy against the enthalpy of solution in the bulk, in 14 cases (H), rev-vdW-DF2 was off by a mean 0.11 eV (24% of their mean size), and by 21% in the changes between them, which met our mark. The first figure is 42% in RPBE, 52% in BEEF-vdW and 23% in r²SCAN+rVV10. For the face's state against the deepest, beside the enthalpy of segregation, in 15 cases (C, S, Si and H), rev-vdW-DF2 was off by a mean 0.29 eV (23% of their mean size), and by 56% in the changes between them, which missed our mark. The first figure is 25% in RPBE, 25% in BEEF-vdW and 30% in r²SCAN+rVV10. Those on a lattice site were off by 0.70 eV (50%) and 0.75 eV (79%), against measurements that we had marked beforehand as weak.", "In random samples, the differences between a case's states and tops moved by a mean 0.01 eV (1% of their mean size) and at most 0.10 eV, in 174 cases, with two more k-points each way in rev-vdW-DF2. Lone atoms' formation energies then moved by a mean 0.01 eV (1% of their mean size) and at most 0.14 eV, in 171 cases. The Bader charges' grid wasn't tested.", "Our DFT code, a second code with its own datasets, differed on the energies between states and tops by a mean 0.02 eV (1% of their mean size) and at most 0.14 eV, in 122 cases, and in r²SCAN+rVV10 by a mean 0.02 eV (1% of their mean size) and at most 0.15 eV, in 122 cases. It didn't repeat the formation energies.", "On lattice sites, a larger slab moved those differences in rev-vdW-DF2 by a mean 0.11 eV (13% of their mean size) and at most 0.53 eV, in 18 cases, and the formation energies by a mean 0.09 eV (5% of their mean size) and at most 0.59 eV, in 20 cases.", "Between the atoms, a larger slab moved those differences in rev-vdW-DF2 by a mean 0.08 eV (4% of their mean size) and at most 0.37 eV, in 9 cases, and the formation energies by a mean 0.05 eV (4% of their mean size) and at most 0.20 eV, in 9 cases.", "With three times the starts, on the same potential, 1 of 119 states and 1 of 15 tops were new or over 0.05 eV lower."], "sites": [{"site_under_the_outermost_atoms_Å": 0.0, "the_guest_lies": "in the site", "formation_energy_eV": {"rev-vdW-DF2": 0.64, "RPBE": 0.57, "BEEF-vdW": 0.56, "r²SCAN+rVV10": 0.59, "range": "0.08 eV, 14% of their mean size", "signs": "agree"}, "energy_over_that_at_4.0_Å_eV": {"rev-vdW-DF2": -0.13, "RPBE": -0.11, "BEEF-vdW": -0.14, "r²SCAN+rVV10": -0.06, "range": "0.08 eV, 73% of their mean size", "signs": "agree"}, "in_rev-vdW-DF2": {"move_off_the_site_Å": 0.11, "height_over_the_clean_face's_outermost_atoms_Å": 0.11, "nearest_neighbours_Å": {"Co": [2.5, 2.5, 2.5, 2.51, 2.51, 2.51, 2.51, 2.51, 2.51]}, "bader_charge_e": -0.24, "largest_move_of_a_film_atom_Å": 0.04, "change_of_the_cell's_moment_μB": -0.6, "it_and_its_neighbours_Å": "Ru 0.00 0.00 0.11; Co 1.24 0.72 -1.94; Co 0.00 -1.44 -1.94; Co -1.25 0.72 -1.94; Co 2.51 0.00 0.02; Co 1.25 2.17 0.02; Co 1.25 -2.17 0.02; Co -1.25 -2.17 0.02; Co -1.25 2.17 0.02; Co -2.51 0.00 0.02"}}, {"site_under_the_outermost_atoms_Å": 1.9, "the_guest_lies": "in the site", "formation_energy_eV": {"rev-vdW-DF2": 0.86, "RPBE": 0.76, "BEEF-vdW": 0.79, "r²SCAN+rVV10": 0.73, "range": "0.13 eV, 17% of their mean size", "signs": "agree"}, "energy_over_that_at_4.0_Å_eV": {"rev-vdW-DF2": 0.08, "RPBE": 0.09, "BEEF-vdW": 0.09, "r²SCAN+rVV10": 0.08, "range": "0.01 eV, of values near zero", "signs": "agree"}, "in_rev-vdW-DF2": {"move_off_the_site_Å": 0.03, "height_over_the_clean_face's_outermost_atoms_Å": -1.91, "nearest_neighbours_Å": {"Co": [2.47, 2.47, 2.47, 2.5, 2.5, 2.5, 2.5, 2.5, 2.5, 2.53, 2.53, 2.53]}, "bader_charge_e": -0.19, "largest_move_of_a_film_atom_Å": 0.09, "change_of_the_cell's_moment_μB": -1.5, "it_and_its_neighbours_Å": "Ru 0.00 0.00 -1.91; Co 0.00 1.46 0.08; Co -1.26 -0.73 0.08; Co 1.27 -0.73 0.08; Co -1.25 2.17 -1.92; Co 1.25 2.17 -1.92; Co -2.50 0.00 -1.92; Co 2.50 0.00 -1.92; Co -1.25 -2.16 -1.92; Co 1.25 -2.16 -1.92; Co 0.00 1.45 -3.98; Co -1.25 -0.72 -3.98; Co 1.25 -0.72 -3.98"}}, {"site_under_the_outermost_atoms_Å": 4.0, "the_guest_lies": "in the site", "formation_energy_eV": {"rev-vdW-DF2": 0.77, "RPBE": 0.67, "BEEF-vdW": 0.7, "r²SCAN+rVV10": 0.65, "range": "0.12 eV, 17% of their mean size", "signs": "agree"}, "in_rev-vdW-DF2": {"move_off_the_site_Å": 0.02, "height_over_the_clean_face's_outermost_atoms_Å": -3.94, "nearest_neighbours_Å": {"Co": [2.48, 2.48, 2.48, 2.5, 2.5, 2.5, 2.5, 2.5, 2.5, 2.52, 2.52, 2.52]}, "bader_charge_e": -0.21, "largest_move_of_a_film_atom_Å": 0.07, "change_of_the_cell's_moment_μB": -1.5, "it_and_its_neighbours_Å": "Ru 0.00 0.00 -3.94; Co -1.25 0.72 -5.96; Co 0.00 -1.45 -5.96; Co 1.25 0.72 -5.96; Co -2.50 0.00 -3.95; Co -1.25 2.16 -3.95; Co -1.25 -2.17 -3.95; Co 1.25 2.16 -3.95; Co 1.25 -2.17 -3.95; Co 2.50 0.00 -3.95; Co -1.25 0.72 -1.88; Co 1.25 0.72 -1.88; Co 0.00 -1.45 -1.88"}}], "run_times": ["rev-vdW-DF2 single points on a crystal at several volumes in VASP, 2 runs (2 atoms): 370 to 432 s each on 16 vCPUs (AMD EPYC).", "RPBE single points on a crystal at several volumes in VASP, 2 runs (2 atoms): 45 to 76 s each on 16 vCPUs (AMD EPYC).", "BEEF-vdW single points on a crystal at several volumes in VASP, 2 runs (2 atoms): 384 to 399 s each on 16 vCPUs (AMD EPYC).", "r²SCAN+rVV10 single points on a crystal at several volumes in VASP, 2 runs (2 atoms): 132 to 214 s each on 16 vCPUs (AMD EPYC).", "a search with the learned potential PET-MAD, 4 runs (54 atoms): 45 to 58 s each on 16 vCPUs (AMD EPYC, Intel Xeon).", "rev-vdW-DF2 relaxation of a slab in VASP, with the learned potential PET-MAD choosing the steps, 5 runs (54 atoms): 1,982 to 3,092 s each on 16 vCPUs (AMD EPYC, Intel Xeon).", "rev-vdW-DF2 single point on a slab in VASP, with Bader's charges by critic2, 4 runs (54 atoms): 1,921 to 2,033 s each on 16 vCPUs (AMD EPYC, Intel Xeon).", "RPBE, BEEF-vdW and r²SCAN+rVV10 single points on a slab in VASP, 4 runs (54 atoms): 6,559 to 13,722 s each on 16 vCPUs (AMD EPYC, Intel Xeon)."]}